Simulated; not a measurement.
{"step": "cyclo[CCCHCHCCHCHCH]* → CCHCHCHCCHCHC*", "face": "Rh(111)", "about": "Part of a network of reactions for the thermal atomic layer deposition of Rh on itself. The slab was cut from the crystal at rev-vdW-DF2's lattice (a = 3.811 Å), and is 6.6 Å thick, with its lowest 50% of atoms held. In rev-vdW-DF2's tests of this slab with Cl, CO and an adatom, a finer k-mesh than the energies' moved an energy of adsorption by up to 0.01 eV (0.6%), a wider cell (where the site was the same) by 0.04 eV (2.1%), and more held layers by 0.06 eV (3.0%), where the percentages are of those energies' mean size. The clean slab has no moment in rev-vdW-DF2, but r²SCAN+rVV10 has a magnetic state that is 3 meV an atom lower, which isn't used.", "method": "Plane-wave PAW DFT in our DFT code. rev-vdW-DF2 made the structures and vibrations, from starts that learned potentials proposed, and r²SCAN+rVV10, optB88-vdW and RPBE are single points on those structures. optB88-vdW is close kin to rev-vdW-DF2, so their agreement shows little, and RPBE has no dispersion, so it binds large fragments too weakly. A star marks what is adsorbed. Each fragment is alone in its cell on a clean face, where a film that grows is crowded and rough. Energies are electronic, with no zero-point energy unless they say so. The slab is Rh64, with its lowest 32 atoms held, in a cell of 1.01 nm² by 22.5 Å, with a dipole correction. Its k-mesh is 2×2 shifted for structures and 3×3 shifted for energies, which are extrapolated from a Gaussian smearing of 0.2 eV. Each energy had a search for lower electronic states. rev-vdW-DF2's also tested for a magnet, and the other methods have spin only where it found one. Wavenumbers are with the slab held still, so by the reduced mass the stretch of a bond to one of its atoms is too low, by up to about half where that atom is much the lighter. Reactants and products are each at their lowest found, and apart, from runs that aren't among those timed here. Atoms count as bonded within 1.22 times the sum of their covalent radii plus 0.1 Å, and hollows of different stacking aren't told apart.", "search": "The learned potential PET-MAD began 18 scans and 40 guesses with the bonds half made, and refined the lowest, which it also tried at 24 other places. Another learned potential climbed from 32 copies of the lowest tops. DFT tried 3 of the lowest paths, and a lower one may exist. Moves between sites and conformers are taken to be faster than the step. One calculator jumped between all these structures, which is the likely cause of any warning on its trajectory's energy.", "known_errors": ["Against 15 barriers of small molecules on Ru, Rh, Ir and NiAl, derived from measurements (three are those of functionals that match molecular beams, one of them RPBE), the mean absolute error was 0.41 eV (46% of the mean size) in rev-vdW-DF2, 0.50 (55%) in r²SCAN+rVV10, 0.35 (39%) in optB88-vdW and 0.16 (18%) in RPBE. On average rev-vdW-DF2 put the 7 from the gas 0.56 eV (77%) too low, the 5 splittings on the surface 0.29 eV (31%) too low and the 3 recombinations 0.28 eV (22%) too high. In rev-vdW-DF2, 29 differences between them of over 0.2 eV (0.87 on average) were 58% off, and 86% had the right sign. So rev-vdW-DF2 missed our pass mark (0.2 eV and 25%, with differences under 50% off and 85% right in sign). RPBE met it. Trends between faces are barely tested. No measured case had a halogen, a precursor or a large ligand, or was on Mo or a silicide.", "A random 162 steps were searched again on PET-MAD alone, about three times as hard and from another seed. In rev-vdW-DF2 its top was over 0.1 eV lower (about 14% of a typical barrier) in 24, and that much higher in 11. Only 10 of the lower ones were converged saddles that lead to the products, and those were at most 0.5 eV lower.", "As a test of the program alone, VASP made r²SCAN+rVV10 single points on the same structures for 1099 steps of smaller fragments without spin. Its barriers differed from our DFT code's by a mean 0.004 eV (0.6% of their mean size), and by at most 0.03."], "outcome": "The top is a saddle that was converged on DFT's forces, with a negative curvature along its mode. DFT relaxations from its two sides gave the structures before and after it. Those could stop at 0.05 eV/Å, so either may be a shelf and no true minimum.", "top_above_the_reactants_eV": {"rev-vdW-DF2": 0.98, "r²SCAN+rVV10": 0.96, "optB88-vdW": 1.02, "RPBE": 1.0, "range": "0.06 eV, 6% of their mean size (0.06 eV without RPBE)"}, "reaction_energy_eV": {"rev-vdW-DF2": -0.56, "r²SCAN+rVV10": -0.74, "optB88-vdW": -0.52, "RPBE": -0.53, "range": "0.22 eV, 37% of their mean size (0.22 eV without RPBE)", "signs": "agree"}, "rates": {"about": "By transition-state theory, at kT/h over the highest in free energy of the top and the two sides, with no tunnelling, diffusion or count of equivalent paths. Where two fragments meet, a constant is per site, and is to be multiplied by both coverages. The adsorbate's atoms vibrate harmonically on a rigid slab, with imaginary modes and those under 50 cm⁻¹ raised to that, which understates the entropy of what is loosely bound.", "°C": [200, 300, 400], "forward": {"rev-vdW-DF2_zero_point_change_to_the_top_eV": -0.05, "rev-vdW-DF2_prefactor_over_the_top_at_300_°C_per_s": "9.4e+12", "log10_rate_constant_per_s": {"rev-vdW-DF2": [3.1, 4.8, 6.1], "r²SCAN+rVV10": [3.2, 4.9, 6.2], "optB88-vdW": [2.5, 4.4, 5.7], "RPBE": [2.7, 4.6, 5.9], "range": [0.7, 0.5, 0.5], "range_without_RPBE": [0.7, 0.5, 0.5]}}, "backward": {"rev-vdW-DF2_zero_point_change_to_the_top_eV": -0.04, "rev-vdW-DF2_prefactor_over_the_top_at_300_°C_per_s": "1.2e+13", "log10_rate_constant_per_s": {"rev-vdW-DF2": [-2.9, -0.1, 1.9], "r²SCAN+rVV10": [-4.7, -1.6, 0.6], "optB88-vdW": [-3.1, -0.2, 1.8], "RPBE": [-2.9, -0.1, 1.9], "range": [1.8, 1.5, 1.3], "range_without_RPBE": [1.8, 1.5, 1.3]}}}, "in_rev-vdW-DF2": {"apart": {"cyclo[CCCHCHCCHCHCH]*": "C to 2 Rh (×3); C to 1 Rh (×5)", "CCHCHCHCCHCHC*": "C to 3 Rh (×2); C to 1 Rh (×5); C to 2 Rh"}, "along_the_path": {"before": {"eV_against_the_top_on_the_structures_mesh": -0.97, "parting_C1–C2_Å": 1.41, "bonded": "C to 2 Rh (×3); C to 1 Rh (×5)"}, "top": {"eV_against_the_top_on_the_structures_mesh": 0.0, "parting_C1–C2_Å": 1.95, "bonded": "C to 2 Rh (×2); C to 3 Rh; C to 1 Rh (×5)"}, "after": {"eV_against_the_top_on_the_structures_mesh": -1.33, "parting_C1–C2_Å": 3.05, "bonded": "C to 3 Rh (×2); C to 1 Rh (×5); C to 2 Rh"}}, "at_the_top": {"bonds_to_the_slab_Å": {"C1–Rh(s)": [1.91, 2.04], "C2–Rh(s)": [1.97, 2.0, 2.28], "C3–Rh(s)": [2.18], "C5–Rh(s)": [2.32], "C7–Rh(s)": [2.15], "C9–Rh(s)": [1.98, 2.1], "C10–Rh(s)": [2.29], "C12–Rh(s)": [2.23]}, "own_bonds_Å": {"C2–C3": 1.44, "C3–C5": 1.46, "C5–C7": 1.43, "C7–C9": 1.46, "C9–C10": 1.47, "C1–C12": 1.45, "C10–C12": 1.42}, "bader_charge_e": -0.64, "bader_charges_e": {"C1": -0.23, "C2": -0.27, "C3": -0.06, "C5": -0.06, "C7": -0.06, "C9": -0.17, "C10": -0.06, "C12": -0.05}, "work_function_eV": {"clean": 5.43, "with_it": 4.35}, "d_band_centre_of_the_bonded_atoms_when_clean_eV": -1.77, "largest_move_of_a_slab_atom_Å": 0.31, "wavenumbers_cm-1": "526i 143 188 222 272 280 371 387 408 446 463 475 514 534 632 740 767 774 784 791 852 881 915 958 1038 1078 1099 1148 1160 1289 1309 1323 1352 1376 3010 3023 3050 3064 3074", "structure_Å": "C1 0.00 0.00 1.43; C2 1.92 -0.35 1.39; C3 2.80 -1.22 2.13; H4 3.58 -0.78 2.76; C5 2.55 -2.65 2.31; H6 3.32 -3.18 2.87; C7 1.30 -3.32 2.14; H8 1.14 -4.25 2.70; C9 0.13 -2.64 1.57; C10 -1.02 -2.03 2.23; H11 -1.66 -2.62 2.90; C12 -1.03 -0.61 2.24; H13 -1.68 -0.02 2.89; Rh(s) -0.50 1.21 0.04; Rh(s) 0.76 -1.32 0.07; Rh(s) 2.19 1.14 0.13; Rh(s) 3.55 -1.23 0.08; Rh(s) 2.23 -3.61 0.22; Rh(s) -0.56 -3.64 0.01; Rh(s) -1.93 -1.22 0.30"}}, "run_times": ["a search for a fragment's poses with the learned potential PET-MAD (77 atoms): 236 s on 16 vCPUs (AMD EPYC).", "a search for a step's saddles with the learned potential PET-MAD (77 atoms): 447 s on 16 vCPUs (AMD EPYC).", "rev-vdW-DF2 search for a saddle and its ends in our DFT code, with the learned potential PET-MAD choosing the steps (77 atoms): 853 s on 16 vCPUs (AMD EPYC).", "rev-vdW-DF2 relaxation of a slab in our DFT code (64 atoms): 27 s on 16 vCPUs (AMD EPYC).", "rev-vdW-DF2 single point on a slab in our DFT code, with a search for lower electronic states, 3 runs (64 to 77 atoms): 21 to 390 s each on 16 vCPUs (AMD EPYC).", "r²SCAN+rVV10 single point on a slab in our DFT code, with a search for lower electronic states, 2 runs (64 to 77 atoms): 103 to 207 s each on 16 vCPUs (AMD EPYC).", "optB88-vdW single point on a slab in our DFT code, with a search for lower electronic states, 2 runs (64 to 77 atoms): 43 to 79 s each on 16 vCPUs (AMD EPYC).", "RPBE single point on a slab in our DFT code, with a search for lower electronic states, 2 runs (64 to 77 atoms): 26 to 51 s each on 16 vCPUs (AMD EPYC).", "searches for saddles and their ends with a learned potential, and not DFT (77 atoms): 19 s on one shared H100.", "rev-vdW-DF2 force constants of an adsorbate by finite differences in our DFT code, 3 runs (77 atoms): 430 to 552 s each on 16 vCPUs (AMD EPYC)."]}